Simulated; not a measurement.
{"formula": "Al4TiO8", "space_group": "C2/m", "property": "vacancy", "of": {"defect": "Al vacancy", "site": ["Al", "4i", 0.4631, 0, 0.2892], "charge": 0}, "method": {"name": "r²SCAN supercell, relaxed in a fixed cell", "program": "dft", "known_error": "In 25 pure metals the vacancy's energy was 0.3 eV from the measured one on average and up to 1.1 eV off, and five vacancies other than O's in compounds with a gap were 0.2 to 1.1 eV too low; no alloy or metallic compound was checked, and of magnetic compounds only two oxides, whose O vacancies were 0.3 and 0.9 eV too high."}, "notes": ["It is in a supercell of 104 atoms that repeats every 11.0 Å.", "In the compound the chemical potential of Al is at most its element's, and wherever it is lower, the vacancy costs less by as much.", "Only the neutral defect was calculated, though in a crystal with a gap a charged one may cost less.", "An element's sites are numbered in the order in which the structure lists them.", "The remaining notes are on the crystal's structure and ground state.", "The gap in r²SCAN is typically 20 to 30% too narrow, by our tests."], "caution": "Some of these results are doubtful; see the notes after them.", "values": {"formation_energy_with_its_atom_put_in_its_element_eV": 12.7, "the_same_with_no_atom_moved_eV": 13.45, "element_as": "fcc Al (space group Fm-3m)", "change_of_net_moment_muB": 3.0}, "structure": {"cell": {"a": 11.724, "b": 2.935, "c": 9.248, "beta": 123.82}, "sites": [["Al", "4i", 0.238, 0, 0.6323], ["Al", "4i", 0.4631, 0, 0.2892], ["Ti", "2a", 0, 0, 0], ["O", "4i", 0.1047, 0, 0.6846], ["O", "4i", 0.1702, 0, 0.2259], ["O", "4i", 0.3564, 0, 0.5435], ["O", "4i", 0.439, 0, 0.0834]], "relaxed_in": "r²SCAN", "starting_structure": "a calculated one, made by putting other elements into a structure from the Materials Project or the Crystallography Open Database and relaxing it with the learned potential PET-OMat"}, "ground_state": {"method": "r²SCAN", "program": "dft", "energy_above_hull_meV_per_atom": 21, "magnetic_order": "none"}, "notes_on_the_results": {"notes": ["Those differ slightly, which adds to the error of any difference between the runs, and can by itself fail a check.", "Of the sites that DFT relaxed, the cheapest is Al2.", "Relaxing moves the nearest atoms: 4 O by 0.10 to 0.23 Å outwards.", "The crystal's gap in r²SCAN is 2.91 eV, and the vacancy leaves 1.0 electrons in it, about 0.3 eV above the valence band, and 1.0 empty states in it, about 0.8 eV above the valence band, and 2.0 empty states in it, about 1.2 eV above the valence band. Further filled levels lie up to about 0.3 eV above the valence band.", "Many real oxides, nitrides and halides trap a hole on one or two anions beside a cation's vacancy, and a functional without exact exchange tends to spread it. So such a vacancy's empty levels may lie much deeper in the gap, and nothing here shows that it is a shallow acceptor.", "A learned potential (PET-OMat) gave DFT its first guesses. It also pushed the atoms around this vacancy to look for other minima, and the lowest that it reached in that way led DFT to a higher form. 15 further starting structures for DFT had a new bond between two of the vacancy's anions, or one anion moved into the empty site. Those gave no clearly lower form. Also relaxed: Al1 from a starting structure with an anion in the empty site, 0.01 eV higher (its largest move is O's 1.69 Å, its shortest new contact is O–O at 1.35 Å and its highest filled level lies about 1.2 eV above the valence band); Al2 from a pushed guess, 0.24 eV higher (its largest move is O's 1.49 Å, its shortest new contact is O–O at 1.39 Å and its highest filled level lies about 0.6 eV above the valence band); Al1 from a pushed guess, 0.36 eV higher (its largest move is O's 0.90 Å and its shortest new contact is O–O at 1.33 Å); Al1 from a starting structure with an anion in the empty site, 0.41 eV higher; Al1 from a starting structure with bonded anions, 0.58 eV higher; Al1 from its first guess, 0.75 eV higher; Al2 from a starting structure with an anion in the empty site, 0.89 eV higher; Al2 from a starting structure with bonded anions, 1.03 eV higher; Al1 from a starting structure with bonded anions, 1.50 eV higher."]}, "run_times": {"this_property": ["The learned potential PET-OMat, relaxations of a supercell with a vacancy (103 atoms, 2 defect positions): 1.7 min on 16 vCPUs (AMD EPYC).", "r²SCAN relaxation in a fixed cell, 43 runs (9 k-points): from 31 s (103 atoms, 5 steps) to 3.0 min (103 atoms, spin-polarised, 14 steps) on 16 vCPUs, summing to 62 min.", "r²SCAN single point, 48 runs (103 atoms, spin-polarised): from 28 s to 76 s (both of those: 9 k-points) on 16 vCPUs, summing to 41 min.", "r²SCAN single point, 2 runs (13 atoms): 13 s (72 k-points) and 19 s (128 k-points) on 4 vCPUs (AMD EPYC).", "r²SCAN single point, 4 runs (103 atoms, 9 k-points, spin-polarised): 2.3 to 2.5 min each on 16 vCPUs (AMD EPYC), summing to 9.7 min.", "Together these used 30 vCPU-hours.", "Its runs, timed or not, include those on the perfect crystal, but not any shared ones behind its element's energy."]}}